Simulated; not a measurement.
{"formula": "LiAsBr4", "space_group": "C2/c", "property": "refractive index and optical absorption", "method": {"name": "r²SCAN+rVV10 by independent particles, moved to HSE06's gap, without excitons, local fields, phonons or spin–orbit coupling", "program": "dft", "known_error": "In our tests on 54 crystals with direct gaps over 1.2 eV, it missed the refractive index measured below the gap by 3% on average, while Abbe numbers were about a quarter too high, and absorption near the edge was often only half the measured."}, "notes": ["Local fields would lower the index and the absorption most for light polarised perpendicular to its layers. In our tests on four layered semiconductors, that index less the one within the layers was 0.2 to 0.6 too high, so a large birefringence may be half the real one, and a small one many times too small or of the wrong sign.", "The onsets share the error of HSE06's gap. In our tests on 150 semiconductors to which it gave 1 to 4 eV, HSE06 missed the measured gap by 0.3 eV on average, and was up to about 1 eV too narrow in ionic ones.", "Coordinates of k are in the reciprocal axes of the conventional cell.", "The remaining notes are on the crystal's structure and ground state.", "The gap of a halide in r²SCAN+rVV10 is typically 25 to 35% too narrow, by our tests."], "caution": "Some of these results are doubtful; see the notes after them.", "values": {"refractive_index_at_long_wavelengths": 2.28, "electronic_permittivity": 5.22, "refractive_index_at_589_nm": 2.44, "refractive_index_at_589_nm_by_polarisation": {"along b": 2.34, "along a": 2.4, "perpendicular to the ab plane": 2.57}, "birefringence_at_long_wavelengths": 0.164, "birefringence_at_589_nm": 0.238, "abbe_number": 10, "onset_of_direct_absorption_at_1_per_μm_eV": 3.41, "onset_above_band_gap_eV": 0.09, "onset_of_direct_absorption_at_10_per_μm_eV": 3.55, "direct_absorption_at_589_nm_per_μm": 0, "efficiency_of_an_ideal_solar_cell_0.5_μm_thick_by_direct_absorption_percent": 1.6}, "structure": {"cell": {"a": 7.664, "b": 15.485, "c": 6.65, "beta": 124.91}, "sites": [["Li", "4e", 0, 0.0687, 0.25], ["As", "4e", 0, 0.5827, 0.25], ["Br", "8f", 0.2298, 0.3137, 0.7352], ["Br", "8f", 0.2431, 0.0604, 0.7608]], "relaxed_in": "r²SCAN+rVV10", "starting_structure": "a calculated one from the Alexandria database"}, "ground_state": {"method": "r²SCAN+rVV10", "program": "dft", "energy_above_hull_meV_per_atom": 36, "magnetic_order": "none"}, "notes_on_the_results": {"notes": ["Every transition is moved up by 0.55 eV, which makes the least direct gap 3.41 eV, as in HSE06. The band gap in HSE06 is 3.33 eV, and without phonons nothing is absorbed between the two.", "The transition across r²SCAN+rVV10's least direct gap, at a point near k = (0.13, 1, 0.04), is weak: its Kane energy 2|p|²/m is 0.85 eV, as a mean over polarisations. The first transition at that point whose mean Kane energy is 1 eV or more lies 0.41 eV higher.", "Some polarisation reaches 1 per μm at 3.41 eV, and at 3.56 eV all of them do, a spread of 0.15 eV. The first polarisation lies at 56° from c and the last along b, 90° apart.", "Up to 10 eV, the mean ε₂, smoothed by 0.1 eV, has a peak of 11 at 4.8 eV.", "Spin–orbit coupling, which is left out, narrows the band gap by 0.05 eV, and may move the onsets by as much."]}, "run_times": {"this_property": ["HSE06 single point with band energies (12 atoms, 36 k-points, bands at 8 k-points): 20 s on 16 vCPUs (Intel Xeon).", "r²SCAN+rVV10 single point with independent-particle optics (12 atoms, 63 k-points, 105 bands, k·p interpolation between the k-points): 85 s on 4 vCPUs (Intel Xeon).", "r²SCAN+rVV10 single point with independent-particle optics (12 atoms, 63 k-points, 1 k-point for the optics, 26 empty bands): 46 s on 4 vCPUs (Intel Xeon).", "Together these used 14 vCPU-minutes."]}}